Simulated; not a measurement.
{"formula": "C24H16N2", "space_group": "Cm", "property": "band gap under pressure", "method": {"name": "r²SCAN+rVV10, from cells of slightly less and more volume with the shape and atoms relaxed, at 0 K", "program": "dft", "known_error": "In our tests of r²SCAN on nine mostly stiff crystals without moments, the gap's dE/d ln V was on average 1.0 eV from the measured one and its dE/dP 7 meV per GPa, though a soft crystal's error per GPa can be many times that."}, "notes": ["Its molecules, chains or layers are only weakly bound to one another, so the modulus, and any slope per GPa, is rough.", "The remaining notes are on the crystal's structure and ground state.", "In a crystal of molecules, the gap in r²SCAN+rVV10 was typically 35 to 45% narrower than by G₀W₀ in our tests."], "caution": "Some of these results are doubtful; see the notes after them.", "structure": {"cell": {"a": 8.63, "b": 24.317, "c": 3.8, "beta": 103.31}, "sites": [["C", "2a", 0, 0, 0], ["C", "2a", 0.2946, 0, 0.8251], ["C", "4b", 0.0171, 0.3322, 0.874], ["C", "4b", 0.0636, 0.4201, 0.1904], ["C", "4b", 0.0732, 0.0495, 0.9565], ["C", "4b", 0.1794, 0.3192, 0.0114], ["C", "4b", 0.2206, 0.4063, 0.3192], ["C", "4b", 0.2218, 0.0501, 0.8691], ["C", "4b", 0.2525, 0.1893, 0.5461], ["C", "4b", 0.2798, 0.3557, 0.2271], ["C", "4b", 0.2935, 0.1037, 0.8116], ["C", "4b", 0.4089, 0.2045, 0.659], ["C", "4b", 0.458, 0.1157, 0.9578], ["H", "2a", 0.4062, 0, 0.7404], ["H", "2a", 0.8856, 0, 0.0729], ["H", "4b", 0.0183, 0.4581, 0.2739], ["H", "4b", 0.0182, 0.0883, 0.9957], ["H", "4b", 0.1663, 0.217, 0.3825], ["H", "4b", 0.2232, 0.2798, 0.941], ["H", "4b", 0.2996, 0.4341, 0.4993], ["H", "4b", 0.4048, 0.3462, 0.3336], ["H", "4b", 0.449, 0.2444, 0.588], ["N", "4b", 0.1947, 0.1401, 0.6195]], "relaxed_in": "r²SCAN+rVV10", "starting_structure": "a measured one from the Crystallography Open Database"}, "values": {"gap_slope_with_pressure_meV_per_GPa": -95.5, "gap_slope_with_log_volume_eV": 1.21, "least_direct_gap_slope_with_log_volume_eV": 0.32, "hydrostatic_bulk_modulus_GPa": 12.7}, "ground_state": {"method": "r²SCAN+rVV10", "program": "dft", "energy_above_hull_meV_per_atom": 182, "band_gap_eV": 3.04, "magnetic_order": "none"}, "notes_on_the_results": {"notes": ["With 2% less and more volume (steps of 0.02 in ln V), and the shape and atoms relaxed, the pressure changes by +0.28 and −0.23 GPa, which is a bulk modulus of 12.7 GPa. Each 1% of volume changes a by 0.24%, b by 0.18% and c by 0.63%, and the angles too.", "The r²SCAN+rVV10 gap changes by −27 meV when squeezed and by +21 meV when stretched, so dE/d ln V is 1.21 eV and dE/dP is −95.5 meV per GPa.", "The least direct gap changes by −7 meV when squeezed and by +6 meV when stretched, so its dE/d ln V is 0.32 eV and its dE/dP is −24.9 meV per GPa.", "A slope of under 1 eV in the volume is within the method's error, so even its sign is unsure."]}, "run_times": {"this_property": ["r²SCAN+rVV10 relaxation in a fixed cell, 9 runs (42 atoms, 112 k-points): from 25 s (1 step) to 95 s (7 steps) on 16 vCPUs, summing to 7.4 min.", "r²SCAN+rVV10 single point with band energies, 3 runs (42 atoms, 36 k-points, bands at 35 k-points): 7 to 48 s each on 16 vCPUs, summing to 78 s.", "Together these used 2.3 vCPU-hours."]}}